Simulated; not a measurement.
{"property": "binding of a point defect to a dislocation", "host": "ZnO", "host_structure": "wurtzite", "dislocation": "threading mixed (a+c) dislocation", "burgers_vector": "1/3⟨11-23⟩, 6.13 Å long", "line": "[0001]", "glide_plane": "{1-100}", "form": "a bonding from a further search", "defect": "Hg in place of Zn", "series": ["Substitutes for Zn, and its vacancy, at the threading mixed (a+c) dislocation in ZnO, by defect", "Hg in place of Zn at the dislocations of ZnO, by dislocation"], "definition": "The defect's energy in the perfect crystal less that at its best place found at the core, each over the same cell without it, so that a positive value means attraction. The defect is defined by the atoms added and removed, and may take any shape. The main value has the Fermi level at the middle of each method's own gap, and on each side the charge that HSE06 makes stable there, among those found. The cores' own bands keep their filling.", "cell": "A periodic cell of 672 atoms, 10.4 Å long along the line, has two straight dislocations of opposite sign. Each lies 17 Å from the nearest other, and the cell was strained to cancel its mean stress, except along the line. One dislocation takes the defect.", "method": "Plane-wave PAW DFT in our DFT code, at 0 K, with no vibrations or spin–orbit coupling. Every run has a cutoff of 330 eV (the middle of its fade, and below the program's default for many elements) and Gaussian smearing of 0.01 eV. r²SCAN relaxed the structures, at its own lattice. The values in HSE06 and a dielectric-dependent r²SCAN hybrid (23.0% exact exchange, which is 1/ε∞ in r²SCAN) are single points on those. Each supercell's energy follows our DFT code's search for lower electronic states, magnetic ones included. The reference is a perfect supercell of 672 atoms with the same length along the line. Forces are under 0.02 eV/Å, at the k-point (¼, ¼, ¼). Charged cells have Kumagai and Oba's correction, with r²SCAN's static permittivity (a mean of 9.1), and the two cells are aligned by the potential at the atoms farthest from the cores. A charge counts only where our own test finds its carriers bound to the defect, and not spread through the cell or along a core. A carrier that only a hybrid's own relaxation would trap is missed.", "search": "At the core the learned potential PET-MAD made 65 relaxations, from unlike sites and from random leaps. At each charge of the main search another learned potential relaxed 45 starts. DFT relaxed 7 structures: the lowest of those and some sites picked for their strain or bonding, and at other charges its own lowest. The perfect crystal was searched likewise, with 3 in DFT.", "known_errors": "This kind of calculation missed its small check against measurements. In Si, r²SCAN binds neutral O 44% and neutral B 90% more strongly than measured, and neutral Au 53% more weakly, though measurements average over sites. A weaker check of sites, mostly against images of nitride alloys, passed with 9 of 10: in eight cases in GaN, AlN and diamond (four from one experiment) r²SCAN puts the solute on the observed side of the core, as its size alone would, and in GaN it picks the dislocation that gathers more Al, but not the one that gathers more Mg. Binding energies in other hosts, and the charge levels, are unchecked. In 15 repeats, a cell with 1.8 times the atoms changed r²SCAN's binding by 0.025 eV (3%) on average, and by up to 0.08 eV (20%) for a charged dopant in GaAs. In 5, a longer line changed it by 0.016 eV (1%) on average. In 29 random cases, two searches from different seeds, one twice as wide and neither with exchanges of atoms, gave main values within 0.05 eV in 25. For a vacancy and an interstitial in SiC they differed by 0.6 and 0.7 eV (19 and 66%). In 6 cases the energy at some charge differed by over 0.1 eV, so the other charges and the levels are less sure. On 67 bindings in 14 semiconductors, r²SCAN in VASP differed by 0.024 eV (2%) on average, and at most by 0.18 eV (43%), for Cu in InP. That leaves out five in which VASP ended in another spin state, and those in which it gave no value. In 58 tests of r²SCAN, PBEsol and RPBE on small cells, these settings gave forces within 0.5% of those at 600 eV with the default cores.", "charge": {"at_the_core": 0, "in_the_perfect_crystal": 0}, "binding_energy_eV": {"r²SCAN": 0.82, "HSE06": 0.8, "dielectric-dependent r²SCAN hybrid": 0.85}, "agreement": "All find attraction. They span 0.05 eV, or 6% of their mean size.", "by_charge": {"+2": {"r²SCAN at the core": "leaves holes in a band", "r²SCAN in the perfect crystal": "leaves holes in a band"}, "0": {"r²SCAN at the core": "4 O at 2.17–2.38 Å, 0.0 μB", "r²SCAN in the perfect crystal": "4 O at 2.23–2.24 Å, 0.0 μB", "binding_eV": {"r²SCAN": 0.82, "HSE06": 0.8}}, "−2": {"r²SCAN at the core": "not calculated", "r²SCAN in the perfect crystal": "leaves electrons in a band"}}, "charge_levels": {"about": "Transitions between the charges that count, in eV above the perfect crystal's valence edge, so with no shallow, hydrogen-like ones. HSE06 has only the charges that r²SCAN makes stable in or near its gap, at the core or in the crystal. The core's are given only within the window in which the clean core stays neutral, as judged by the clean array's bands and by opening or forming a bond to trap two carriers, with like trials of one. Here it's narrowed by a deeper trap, which separate runs found by relaxing a guest's charged form without the guest.", "r²SCAN": {"crystal's_gap": 1.26, "in_the_perfect_crystal": "none found", "window": [0.11, 1.19], "at_the_core": "none found", "binding_eV_with_the_Fermi_level_at_the_window's_ends": [0.82, 0.82]}, "HSE06": {"crystal's_gap": 2.54, "in_the_perfect_crystal": "none found", "window": [0.33, 2.45], "at_the_core": "none found", "binding_eV_with_the_Fermi_level_at_the_window's_ends": [0.8, 0.8]}}, "by_place": {"about": "r²SCAN's binding at each unlike place that it relaxed, with the charge 0 there and in the perfect crystal.", "columns": ["x from the core's middle (Å)", "y", "the clean site's volume (% over the crystal's)", "nearest atoms", "binding (eV)"], "rows": [[0.3, -4.8, 7.2, "4 O at 2.17–2.38 Å", 0.82], [-1.2, -4.0, 5.1, "4 O at 2.22–2.32 Å", 0.73], [0.5, 2.9, 5.8, "4 O at 2.19–2.58 Å", 0.48], [-0.5, 0.9, -8.4, "5 O at 2.18–2.49 Å", 0.35], [8.5, -10.0, 0.2, "4 O at 2.22–2.25 Å", 0.03, "between the dislocations"]]}, "structures_in_r²SCAN": {"about": "Of the main states. Atoms are given in Å from the guest, with z along the line, and at the core y normal to {1-100}. The crystal's nearest neighbours are 1.97 Å apart. A Löwdin charge depends on its basis, and suits only a comparison of the two places.", "clean_core": {"period_ang": 5.21, "in_5.21_ang_of_line": {"rings_of_3_4_5_or_7_atoms": {"4": 2}, "atoms_without_their_four_usual_neighbours": {"Zn bonded to 3 O": 1, "Zn bonded to 5 O": 1}}, "shortest_and_longest_bonds_ang": {"Zn–O": [1.88, 2.33]}, "least_and_greatest_bond_angle_deg": [82, 165]}, "at_the_core": {"ang_from_the_core's_middle": 4.8, "side": "away from the extra half-plane (stretched)", "clean_site's_Voronoi_volume_percent_over_the_crystal's": 7.2, "clean_site's_neighbours": {"O": 4}, "electron's_potential_energy_at_the_clean_site_over_the_far_atoms'_eV": -0.36, "nearest_atoms": "4 O at 2.17–2.38 Å", "ang_off_its_site": 0.3, "host_atoms_that_moved_over_0.3_bonds": 0, "Lowdin_charge_e": 1.24, "moment_added_to_the_cell_muB": 0.0, "atoms": ["Hg 0.00 0.00 0.00", "O -1.77 0.60 -1.11", "O 2.15 0.65 -0.04", "O 0.31 -0.23 2.30", "O 0.25 -2.31 -0.54", "Zn -1.56 0.60 2.32", "Zn 1.93 0.52 -2.07", "O 0.23 -0.23 -3.07", "O -2.11 2.27 1.19", "Zn -3.28 -0.41 -0.36", "Zn 0.19 -2.18 -2.52", "Zn -2.13 2.52 -0.81", "Zn 0.20 -2.18 2.73", "Zn -1.42 -3.22 -0.05", "Zn 2.44 2.34 0.97", "Zn -1.62 0.63 -3.07"]}, "in_the_perfect_crystal": {"nearest_atoms": "4 O at 2.23–2.24 Å", "ang_off_its_site": 0.01, "host_atoms_that_moved_over_0.3_bonds": 0, "Lowdin_charge_e": 1.27, "moment_added_to_the_cell_muB": 0.0, "relaxation_volume_from_the_cell's_pressure_ang3": 9.3, "atoms": ["Hg 0.00 0.00 0.00", "O 0.00 2.11 -0.73", "O 1.82 -1.06 -0.72", "O -1.82 -1.06 -0.72", "O 0.00 -0.01 2.24", "O 0.00 0.00 -3.23", "Zn 0.00 1.91 2.65", "Zn 1.66 -0.96 2.65", "Zn -1.66 -0.97 2.65", "Zn 0.00 1.89 -2.68", "Zn -1.64 -0.95 -2.68", "Zn 1.64 -0.95 -2.68", "Zn -1.65 2.86 -0.01", "Zn 1.65 2.86 -0.01", "Zn 3.30 0.00 -0.01", "Zn -3.30 0.00 -0.01", "Zn 1.65 -2.87 -0.01", "Zn -1.65 -2.87 -0.01"]}}, "run_times": ["r²SCAN relaxation of the host alone in the dipole's cell, with a search for lower electronic states, in our DFT code (672 atoms): 1,126 s on 32 vCPUs (AMD EPYC).", "a search of a defect's sites and shapes, with the learned potential PET-MAD, 2 runs (672 atoms): 157 to 308 s each on 16 vCPUs (AMD EPYC, Intel Xeon).", "r²SCAN relaxation of the defect in the dipole's cell, with a search for lower electronic states, in our DFT code, 7 runs (672 atoms): 37 to 75 s each on one H100.", "relaxations with a learned potential, and not DFT, 6 runs (672 atoms): 5 to 18 s each on one shared H100.", "HSE06 single point of the defect in the dipole's cell, with a search for lower electronic states, in our DFT code (672 atoms): 88 s on one H100.", "HSE06 single point of the host alone in the dipole's cell, with a search for lower electronic states, in our DFT code (672 atoms): 87 s on one H100.", "r²SCAN relaxation of carriers that the clean core traps, in the dipole's cell, with a search for lower electronic states, in our DFT code, 6 runs (672 atoms): 1,038 to 6,710 s each on 32 vCPUs (AMD EPYC, Intel Xeon).", "dielectric-dependent r²SCAN hybrid single point of the defect in the dipole's cell, with a search for lower electronic states, in our DFT code (672 atoms): 111 s on one H100.", "dielectric-dependent r²SCAN hybrid single point of the host alone in the dipole's cell, with a search for lower electronic states, in our DFT code (672 atoms): 110 s on one H100.", "r²SCAN relaxation of the host alone in the perfect supercell, with a search for lower electronic states, in our DFT code (672 atoms): 620 s on 32 vCPUs (AMD EPYC).", "r²SCAN relaxation of the defect in the perfect supercell, with a search for lower electronic states, in our DFT code, 3 runs (672 atoms): 38 to 45 s each on one H100.", "HSE06 single point of the defect in the perfect supercell, with a search for lower electronic states, in our DFT code (672 atoms): 85 s on one H100.", "HSE06 single point of the host alone in the perfect supercell, with a search for lower electronic states, in our DFT code (672 atoms): 86 s on one H200.", "dielectric-dependent r²SCAN hybrid single point of the defect in the perfect supercell, with a search for lower electronic states, in our DFT code (672 atoms): 113 s on one H100.", "dielectric-dependent r²SCAN hybrid single point of the host alone in the perfect supercell, with a search for lower electronic states, in our DFT code (672 atoms): 106 s on one H200."]}